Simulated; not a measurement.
{"formula": "InTi5Se8", "space_group": "C2/m", "property": "plasma frequency and Fermi velocity", "method": {"name": "r²SCAN", "program": "The DFT code and BoltzTraP2 26.3.1", "known_error": "In our tests on 28 metals, its plasma frequencies missed the measured ones by 13% in the median and were mostly too high, most of all in the magnets Fe and FeSn, at 1.7 and 2.6 times the measured."}, "notes": ["BoltzTraP2 interpolated the bands from 514 irreducible k-points. The sums over the Fermi surface are at 300 K, without spin–orbit coupling. The plasma frequency is Drude's, unscreened. All electrons are taken to have one mean free path λ, which isn't calculated. Correlations that make electrons heavier are left out.", "These are the figures of the magnetic order that is given, and can change much with that order.", "The remaining notes are on the crystal's structure and ground state.", "Without a U, r²SCAN can turn an insulating sulfide or selenide with moments into a metal, as r²SCAN did GaV₄S₈ in our tests, though most such metals had no gap in HSE06 either.", "r²SCAN can give a metal moments that are too large, or that the real one lacks, and can choose the wrong order."], "caution": "The crystal's structure or ground state is in some doubt; see the notes after the results.", "structure": {"cell": {"a": 18.861, "b": 3.616, "c": 9.157, "beta": 103.98}, "sites": [["In", "2a", 0, 0, 0], ["Ti", "2d", 0, 0.5, 0.5], ["Ti", "4i", 0.1503, 0, 0.4886], ["Ti", "4i", 0.2094, 0, 0.8522], ["Se", "4i", 0.0733, 0, 0.6745], ["Se", "4i", 0.2609, 0, 0.3425], ["Se", "4i", 0.3394, 0, 1.0019], ["Se", "4i", 0.4147, 0, 0.6846]], "relaxed_in": "r²SCAN", "starting_structure": "a calculated one, made by putting other elements into a structure from the Materials Project or the Crystallography Open Database and relaxing it with the learned potential PET-OMat"}, "values": {"plasma_frequency_eV": 1.35, "rms_fermi_velocity_1e5_m_per_s": 2.16, "resistivity_times_mean_free_path_1e-16_ohm_m2": 64.5, "lowest_plasma_frequency_eV": 0.62, "highest_plasma_frequency_eV": 2.07, "resistivity_times_mean_free_path_along_best_axis_1e-16_ohm_m2": 29.9, "resistivity_times_mean_free_path_along_worst_axis_1e-16_ohm_m2": 215, "spin_polarisation_of_current_percent": -20}, "ground_state": {"method": "r²SCAN", "program": "dft", "energy_above_hull_meV_per_atom": 11, "magnetic_order": "ferromagnetic", "kind_of_order_is_decided_in_this_method": false}, "notes_on_the_results": {"notes": ["The plasma frequency is 2.07 eV along b, 0.88 at 14° from [101] and 0.62 at 25° from [10−1], with a root mean square of 1.35.", "The resistivity times λ is 29.9 × 10⁻¹⁶ Ω m² along b, 118 at 12° from [101] and 215 at 26° from c, with a harmonic mean of 64.5.", "The mean plasma frequency is 0.85 eV for the majority spin and 1.04 eV for the minority spin, which add in squares. In these sums the two spins have 0.21 and 0.12 states per eV and atom, with root-mean-square velocities of 1.71 and 2.80 × 10⁵ m/s. With one relaxation time, the current's spin polarisation is 20%, in favour of the minority spin.", "The remaining notes are on the crystal's structure and ground state.", "The magnetic order is undecided, since the lowest states are too close to rank with confidence."]}, "run_times": {"this_property": ["r²SCAN single point with band energies, 5 runs (14 atoms, 480 k-points, spin-polarised): from 55 s (bands at 74 k-points) to 1.8 min (bands at 514 k-points) on 16 vCPUs (AMD EPYC), summing to 7.0 min.", "BoltzTraP2, band interpolation and Boltzmann transport, 3 runs (14 atoms): from 4 s (13 bands, 74 irreducible k-points) to 5 s (14 bands, 514 irreducible k-points) on 4 vCPUs (AMD EPYC), summing to 13 s.", "Together these used 1.9 vCPU-hours."]}}